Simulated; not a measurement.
{"formula": "RhGa3", "space_group": "P4_2/mnm", "property": "orbital make-up of the electronic states", "method": {"name": "r²SCAN, with Löwdin's projections of the states", "program": "our DFT code", "known_error": "In our tests on 61 crystals, our DFT code and VASP agreed within 0.05 eV on a centre and 1 point on a share nine times in ten, but another choice of orbitals often changes a share by 10 to 60% of itself, and typically moves a centre by 0.1 eV, or by 0.3 for an early metal's d and 0.7 for a metal's p."}, "notes": ["Our DFT code projects the states on free atoms' orbitals, made orthogonal by Löwdin's method, and our own script averages over energy, so counts and shares are approximate.", "A shell's centre is the mean energy of the middle 80% of its filled states, over all its element's atoms, and its marks are the means around their 10% and 90% points. Its count includes its share of the bonds, so a formally empty shell has one too.", "Energies are from the Fermi level, and states are counted down to −12 eV, or −17 for Ga 4s and Ga 4p. A shell may have gaps between its marks, so its centre is a mean and needn't be a level. Weight in a distant band can pull a mark far out, and the centre too.", "Densities of states are of both spins, and are converged to about 5%, except beside narrow peaks and in dips. Those at the Fermi level are averaged over about 0.1 eV, so beside a steep edge they take in its tail.", "The rest of the states lies in shells that aren't named, such as most elements' outer s, or in no orbital, as between the atoms. Most metals' empty p shells aren't projected on, so their neighbours' counts and shares take in part of that weight."], "values": {"filled_shells": {"Rh 4d": {"electrons_per_atom": 8.4, "centre_eV": -3.78, "lower_mark_eV": -5.9, "upper_mark_eV": -1.9}, "Ga 4s": {"electrons_per_atom": 1.1, "centre_eV": -6.83, "lower_mark_eV": -9.8, "upper_mark_eV": -2.9}, "Ga 4p": {"electrons_per_atom": 1.9, "centre_eV": -4.15, "lower_mark_eV": -8.7, "upper_mark_eV": -0.9}}, "states_at_the_fermi_level_per_eV_per_atom": 0.16, "mean_states_per_eV_per_atom_in_ranges_from_the_fermi_level": {"−1.5 to 0 eV": 0.25, "−0.3 to 0 eV": 0.22, "0 to 0.3 eV": 0.11, "0 to 1.5 eV": 0.37}, "shares_at_the_fermi_level_percent": {"Ga 4p": 59, "Rh 4d": 28, "Ga 4s": 10, "the rest": 2}, "states_at_the_fermi_level_per_eV_per_atom_of_its_element": {"Rh 4d": 0.18, "Ga 4s": 0.022, "Ga 4p": 0.12}}, "structure": {"cell": {"a": 6.482, "c": 6.58}, "sites": [["Rh", "4f", 0.1597, 0.1597, 0], ["Ga", "4c", 0, 0.5, 0], ["Ga", "8j", 0.357, 0.357, 0.2489]], "relaxed_in": "r²SCAN", "starting_structure": "a calculated one from the Materials Project"}, "ground_state": {"method": "r²SCAN", "program": "our DFT code", "energy_above_hull_meV_per_atom": 16, "magnetic_order": "none"}, "notes_on_the_results": {"notes": ["Within 1.5 eV of the Fermi level the density of states, per eV and atom and averaged over about 0.1 eV, is highest (0.63) at −0.50 eV. It stays above half of that from −0.62 to −0.33 eV. Within 1.5 eV of the Fermi level it is lowest (0.005) at −0.85 eV.", "The remaining notes are on the crystal's structure and ground state.", "Another structure of this formula, in space group Cmcm, lies 16 meV per atom below the crystal."]}, "run_times": {"this_property": ["Our DFT code, r²SCAN single point with density of states (16 atoms, 6×6×6 k-mesh, 10×10×10 k-mesh for the density of states): 32 s on 16 vCPUs (AMD EPYC)."]}}